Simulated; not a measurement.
{"formula": "SrPt4Sn12", "space_group": "Im-3", "property": "relaxed structure and formation energy", "method": {"name": "r²SCAN", "program": "dft", "known_error": "On alloys and other crystals with few anions or none in our tests, it missed measured formation enthalpies by 0.05 eV per atom and volumes by 1.5% on average. Its competing phases and elements may have used any of our builds. Put on one zero, their energies agreed within 0.13 meV per atom in nine of ten, but about one magnetic run in fifty ended in another state."}, "notes": ["A learned potential took the relaxation's first steps, and DFT finished it. No distortion of lower symmetry was looked for, except any that an order of spins or orbitals brings, so the crystal may be unstable against one.", "The values with spin–orbit coupling rest on a further run, with no atom moved. All the others leave it out.", "The hull is built from a list of measured and predicted phases of these elements, in the same method. Most of those were relaxed by a learned potential and then loosely by DFT, which in a few left the potential's cell as it was.", "In our tests the cohesive energies of 22 transition metals missed by 0.4 eV per atom on average, and a compound carries its elements' errors in proportion.", "The states at the Fermi level are averaged over about 0.1 eV.", "The formation energy is relative to fcc Sr (ferromagnetic in r²SCAN, unlike the real metal; the moments lower that metal by about 8 meV per Sr atom), fcc Pt and grey Sn.", "Our list of phases has no other structure of this formula, so none was compared.", "r²SCAN puts grey tin, the reference for Sn, about 0.1 eV per atom too far below white tin, the metal (against the real difference in Mehl et al., arXiv:2010.07168). So a metal's formation energy can be about 0.1 eV too high for each Sn atom, as our fit to measured intermetallics also finds, with a wide scatter. That changes its energy above the hull only where elemental Sn is a competing phase."], "structure": {"cell": {"a": 9.484}, "sites": [["Sr", "2a", 0, 0, 0], ["Pt", "8c", 0.25, 0.25, 0.25], ["Sn", "24g", 0, 0.1586, 0.3451]], "relaxed_in": "r²SCAN", "before_relaxation": {"source": "a calculated one from the Alexandria database", "space_group": "Im-3", "cell": {"a": 9.554}, "sites": [["Sr", "2a", 0, 0, 0], ["Pt", "8c", 0.25, 0.25, 0.25], ["Sn", "24g", 0, 0.1586, 0.3448]]}}, "values": {"formation_energy_eV_per_atom": -0.42, "energy_above_hull_meV_per_atom": 3, "cohesive_energy_eV_per_atom": 4.16, "band_gap_eV": 0.0, "states_at_fermi_level_per_eV_per_atom": 0.45, "unenhanced_sommerfeld_coefficient_mJ_per_K2_per_mol_of_atoms": 1.05, "density_g_per_cm3": 8.92, "volume_Å3_per_atom": 25.09, "magnetic_order": "none", "formation_energy_with_spin_orbit_eV_per_atom": -0.41, "band_gap_with_spin_orbit_eV": 0.0, "states_at_fermi_level_with_spin_orbit_per_eV_per_atom": 0.47, "dimensions_of_bonding": 3, "is_polar": false, "nearest_neighbours_Å": {"Pt–Sn": 2.68, "Sr–Sn": 3.6}, "neighbours": {"Sr": "12 Sn at 3.60 Å", "Pt": "6 Sn at 2.68 Å [octahedron, angles 83 to 97°]", "Sn": "2 Pt at 2.68 Å, 2 Sn at 2.94 and 3.01 Å and 1 Sr at 3.60 Å [4 more Sn at 3.56 Å]"}, "lowest_mixture_of_other_formulas": [{"formula": "PtSn2", "space_group": "Fm-3m", "share_of_atoms": 0.529, "formation_energy_eV_per_atom": -0.438, "structure_is_from": "the Materials Project"}, {"formula": "SrPtSn3", "space_group": "I4mm", "share_of_atoms": 0.294, "formation_energy_eV_per_atom": -0.648, "structure_is_by_analogy": true}, {"formula": "Sn", "share_of_atoms": 0.176}], "energy_above_that_mixture_meV_per_atom": 3}, "notes_on_the_results": {"notes": ["The relaxed crystal is itself among the listed phases, one from Alexandria.", "No moments survive from a start with parallel spins."]}, "run_times": {"relaxation_and_ground_state": ["The learned potential PET-MAD, first guess at the structure, which DFT may not use (17 atoms): 13 s on 4 vCPUs (AMD EPYC).", "r²SCAN single point, 3 runs (17 atoms): from 14 s (5×5×5 k-mesh, light settings) to 27 s (6×6×6 k-mesh) on 4 vCPUs (Intel Xeon), summing to 58 s.", "r²SCAN single point (17 atoms, 5×5×5 k-mesh, spin-polarised, light settings): 10 s on 16 vCPUs (Intel Xeon).", "r²SCAN relaxation (17 atoms, 5×5×5 k-mesh, 4 steps): 11 s on 16 vCPUs (AMD EPYC).", "r²SCAN single point with band energies (17 atoms, 5×5×5 k-mesh, bands at 35 k-points): 9 s on 16 vCPUs (AMD EPYC).", "r²SCAN single point with density of states (17 atoms, 4×4×4 k-mesh, 8×8×8 k-mesh for the density of states): 11 s on 16 vCPUs (AMD EPYC).", "r²SCAN+SOC single point with density of states (17 atoms, 4×4×4 k-mesh, 8×8×8 k-mesh for the density of states): 28 s on 16 vCPUs (AMD EPYC).", "Together these used 23 vCPU-minutes."]}}